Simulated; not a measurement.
{"formula": "Ga2O3", "space_group": "C2/m", "property": "point defect", "of": {"defect": "Ir on Ga's site", "site": ["Ga", "4i", 0.3413, 0, 0.1855]}, "method": {"name": "r²SCAN supercell at one k-point, searched from several starting structures in PBEsol, relaxed in VASP, given its energies by single points in our DFT code, corrected for its size, and set against HSE06's band edges, with VASP's changes of energy in a larger supercell of 160 atoms", "program": "VASP 6.6.1 for the supercells' structures, with our DFT code for their energies, our DFT code for the band edges and the permittivity, our DFT code for the search for higher spins, and pydefect 0.10.1 for the correction", "known_error": "This sort of defect wasn't checked systematically, but donors' levels deeper than 0.1 eV were 0.4 eV from measured ones on average, and anion vacancies' 0.6 eV; formation energies were 0.5 eV off for Schottky and Frenkel pairs, nearly all in halides, and a like calculation of neutral oxygen vacancies was 0.8 eV off; those tests had no larger supercell. All those tests but the oxygen vacancies' had VASP's energies for the supercells, and not our DFT code's. For those energies the cells weren't relaxed again in our DFT code, which would usually change the energies only slightly. A capture's relaxation and emission peak are more sensitive to that."}, "notes": ["Where Ir has a partly filled d or f shell, its levels are less sure, since r²SCAN misplaces such a shell.", "The remaining notes are on the crystal's structure and ground state.", "The gap in r²SCAN is typically 20 to 30% too narrow, by our tests."], "caution": "Some of these results are doubtful; see the notes after them.", "structure": {"cell": {"a": 12.255, "b": 3.039, "c": 5.808, "beta": 103.81}, "sites": [["Ga", "4i", 0.0905, 0, 0.2948], ["Ga", "4i", 0.3413, 0, 0.1855], ["O", "4i", 0.1642, 0, 0.6092], ["O", "4i", 0.1733, 0, 0.0635], ["O", "4i", 0.4963, 0, 0.7562]], "relaxed_in": "r²SCAN", "starting_structure": "a measured one from the Crystallography Open Database"}, "values": {"host_band_gap_eV": 4.18, "stable_charges": [2, 1, 0], "further_charges_may_be_stable": true, "transition_levels": [{"charges": "+2/+1", "above_valence_band_eV": 1.3, "below_conduction_band_eV": 2.88}, {"charges": "+1/0", "above_valence_band_eV": 2.49, "below_conduction_band_eV": 1.69}], "formation_energy_with_fermi_level_at_valence_band_top_eV": {"+2": -2.94, "+1": -1.64, "0": 0.85}, "formation_energy_with_fermi_level_in_mid_gap_eV": 0.45, "growth_for_these_energies": {"favours_the_defect": "most", "chemical_potentials_from_elements_at_0_K_eV": {"Ir": 0.0, "Ga": -3.08}, "in_equilibrium_with": ["elemental Ir", "solid IrO₂ from the Materials Project"]}, "unpaired_electrons": {"+2": 2, "+1": 1, "0": 0}, "capture_of_a_carrier": {"charge_before": 0, "captures": "hole", "zero_phonon_line_eV": 2.49, "relaxation_energy_eV": 0.72, "mean_phonon_energy_meV": 78, "huang_rhys_factor": null, "classical_barrier_to_nonradiative_capture_eV": null, "emission_peak_if_radiative_eV": 1.77, "emission_width_at_300_K_eV": 0.59}}, "measured": ["Measured on Ga2O3 (C2/m): defect level below the conduction band 2.25 eV (single crystal, for Ir, deep donor, Ir3+/Ir4+, Ga(II) site, optical threshold, photoinduced IR absorption)."], "ground_state": {"method": "r²SCAN", "program": "our DFT code", "energy_above_hull_meV_per_atom": 0, "magnetic_order": "none"}, "notes_on_the_results": {"notes": ["Charges from +4 to −2 were calculated, in a supercell of 80 atoms whose images lie 9.5 Å apart. There, at one mean-value k-point, away from Γ, VASP relaxed 84 defect structures with PBEsol, and then, with r²SCAN, the best at each charge that the defect held. A relaxation stops, often at its first step in the second functional, once it is predicted to gain under 4 meV more in the first or 8 meV in the second, and that gain is counted. One that runs out of steps may have up to 50 meV left. The size correction (after Kumagai and Oba) uses a static permittivity of 10.0 to 12.4 by axis. Each of two sites of Ga had its own search through the charges. The numbers here are for the site Ga2, on which the defect costs least in r²SCAN, to within 0.1 eV, in mid-gap.", "Aligned by the mean electrostatic potential, HSE06's valence-band top lies 0.85 eV below r²SCAN's, and its conduction-band bottom 0.33 eV above r²SCAN's, whose gap is 3.00 eV with the supercell's settings. Unless it is said below, a deep level stays put while those edges move, so its depth changes by that edge's shift.", "The formation energies and levels are from single points in our DFT code with r²SCAN, at the same k-point, on the structures that VASP relaxed: the perfect cell's and the defect's at charges of +4, +3, +2, +1 and 0. The elements' energies are our DFT code's too, as the chemical potentials are. The structures, the spins, the orbitals that decide which states count, the changes in the larger supercell and the relaxation that follows a capture are VASP's. So are r²SCAN's own gap and band edges above, and the energy by which the perfect crystal traps a carrier, which therefore compares only roughly with the energies here. Any other structure's energy is VASP's, plus the two codes' difference at the nearest of those charges.", "With r²SCAN, VASP also relaxed the states that are stable or nearly so in a larger supercell, of 160 atoms whose images lie 12.2 Å apart, and corrected them likewise. That changed their energies by −0.02 eV at +2, −0.03 eV at +1 and −0.03 eV at 0. The results include those changes, while the structures, the relaxation that follows a capture and any other state's energy are the first cell's. Counting from the valence-band top, the first cell alone gave (+2/+1) at 1.31 eV; (+1/0) at 2.49 eV.", "At a charge of 0, it has 6 O at 2.05 to 2.09 Å, where Ga had 6 O at 1.94 to 2.08 Å. At a charge of +1, with one unpaired electron and 71% of the atoms' spin on one Ir, it has 6 O at 1.98 to 2.06 Å, where Ga had 6 O at 1.94 to 2.08 Å. At a charge of +2, with two unpaired electrons and 60% of the atoms' spin on one Ir, it has 6 O at 1.93 to 2.04 Å, where Ga had 6 O at 1.94 to 2.08 Å.", "Where a closed shell's last filled and first empty orbitals lay close in energy and were at least partly localised, our DFT code relaxed it in r²SCAN both without spin and as a triplet, in the first supercell. For the charge of +4, where they lay 0.05 eV apart, the triplet puts a hole into the valence band, and so isn't counted as a state of the defect; its total energy is 0.35 eV lower than the closed shell's. With the true, wider gap the defect might hold such a triplet, so the spin at +4 is unsure in r²SCAN. The spins' order may differ in the larger supercell, where they weren't compared. No state with opposed spins and no net moment was sought.", "For the charge of +4 the higher spin is passed over only for how its spread carriers are counted. With the true, wider gap the defect might hold them otherwise than in r²SCAN, and that spin might then be the lower. So the energy at a charge of +4 turns on that, and isn't settled.", "At a charge of 0 the defect can capture a hole from the valence-band top, which frees 2.49 eV. The atoms then move, by 1.2 amu^½ Å in mass-weighted distance, and give 0.72 eV to phonons, so the emission peaks at 1.77 eV. Of that relaxation, 0.35 eV is the correction for the cell's size, mostly for the ions' polarisation beyond it. The motion and its forces are only those within the cell. By the forces that set off that motion, the phonons' mean energy is 78 meV. That makes the band 0.56 eV wide at half its height in the cold, and 0.59 eV at 300 K. The classical barrier to capture and the Huang–Rhys factor are too sensitive to the small forces that were left on the initial structure to be given. Any error in HSE06's gap passes into these energies. Stiff modes rule the phonons' mean energy, so a Huang–Rhys factor made from it would be a lower bound. The hole is taken from its band's edge, though by this method it first traps itself in this crystal, by 0.68 eV, which would lower the zero-phonon line by as much. In our tests in GaN, this method's emission peaks were 0.15 to 0.9 eV too low.", "The levels on the other site are only for information, and are from r²SCAN's energies in the first supercell, counted from HSE06's valence-band top. On Ga1 it costs 1.94 eV more in mid-gap, and has (+3/+2) at 0.70 eV; (+2/+1) at 1.70 eV; (+1/0) at 2.91 eV.", "This method gives each carrier all of its band edge's move from r²SCAN to HSE06, or none of it, though a carrier may really take a part. Carriers that several atoms near the defect share, or that spread widely only in the larger supercell, are given none, which may leave the calculated state too low at a charge of +4, +3 and +2. Carriers in a wide orbital are given all of it, which raises the calculated state by 0.8 eV at a charge of +3, and may be too much. So the energy at a charge of +4 or +3 turns on that, and isn't settled.", "These numbers aren't settled, and are only for information. With the Fermi level at the valence-band top, the formation energy came out at −2.53 eV at a charge of +4 and −2.17 eV at +3.", "O₂ is taken as no richer than at 1000 K and 1 bar, and all else is at 0 K. With the Fermi level less than 1.64 eV above the valence-band top its energy is below zero, so it would form until it had pushed the Fermi level back.", "Each charge's spin was chosen in PBEsol, unless a triplet was run as above, and at a k-point that splits degenerate levels, so a higher one may be the true one. An electron that might trap itself beside it wasn't sought. Only the nearest neighbours are listed, so longer bonds may be left out. An element's sites are numbered in the order in which the structure lists them. HSE06 often makes so wide a gap too narrow, by a few tenths of an eV or, in the widest, by over 2 eV, so levels may lie further from one edge or both than is given, and one just inside the true gap may be missed. The edges' error also passes into the formation energies of charged states, and of those with a shallow or localised carrier."]}, "run_times": {"this_property": ["Our DFT code, r²SCAN single point, 7 runs: from 14 s (10 atoms, 96 k-points) to 1.9 min (80 atoms, 1 k-point, spin-polarised, charged cell) on 4 vCPUs (Intel Xeon), summing to 8.8 min.", "Our DFT code, HSE06 single point with band energies (10 atoms, 72 k-points, bands at 5 k-points): 32 s on 16 vCPUs (Intel Xeon).", "Our DFT code, r²SCAN single point with band energies (10 atoms, 200 k-points, bands at 4 k-points): 5 s on 4 vCPUs (Intel Xeon).", "Our DFT code, r²SCAN DFPT Γ-point phonons, permittivity and Born charges with their ground state (10 atoms, 96 k-points, 96-point k-mesh for the density and further k-points of its own for the field's response): 20 s on 16 vCPUs (Intel Xeon).", "pydefect, finite-size charge corrections, 96 runs: 2 to 3 s each on 4 vCPUs, summing to 3.7 min.", "Our DFT code, r²SCAN relaxation of a supercell's atoms, to compare its spins, 2 runs (80 atoms, 1 k-point, 4 steps): 4.8 min and 6.8 min (spin-polarised) on 4 vCPUs (Intel Xeon).", "Its runs, timed or not, include those on the perfect crystal, and any on an element, but not those behind its hull of competing phases."]}}